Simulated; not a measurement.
{"formula": "Ba3CaTiWO9", "space_group": "P6_3mc", "property": "effective masses", "method": {"name": "r²SCAN without spin–orbit coupling or phonons, as the bare bands' conductivity masses, averaged over each edge's carriers at 300 K", "program": "The DFT code and BoltzTraP2 26.3.1", "known_error": "We have no test on bands as narrow as its holes', whose masses depend strongly on the functional, and whose real carriers often hop as small polarons, while in our tests the electrons' masses of 12 semiconductors were 8% off HSE06's."}, "notes": ["A carrier's mass is the harmonic mean over directions.", "The distance to the next band is the least at one k-point, among the states within 0.1 eV of the edge.", "Spin–orbit coupling on its heavy atoms can change the masses markedly.", "The remaining notes are on the crystal's structure and ground state.", "In a wide-gap oxide of Ti, V, Nb, Ta, Mo or W, the gap in r²SCAN is typically 0 to 15% below the measured edge of absorption, by our tests."], "structure": {"cell": {"a": 5.927, "c": 14.751}, "sites": [["Ba", "2a", 0, 0, 0], ["Ba", "2b", "1/3", "2/3", 0.1365], ["Ba", "2b", "1/3", "2/3", 0.8444], ["Ca", "2a", 0, 0, 0.2436], ["Ti", "2b", "1/3", "2/3", 0.5977], ["W", "2b", "1/3", "2/3", 0.4038], ["O", "6c", 0.1749, 0.8251, 0.6527], ["O", "6c", 0.1781, 0.8219, 0.3379], ["O", "6c", 0.4817, 0.5183, 0.4902]], "relaxed_in": "r²SCAN", "starting_structure": "a calculated one from the Materials Project"}, "values": {"electron_mass_mₑ": 2.2, "electron_masses_by_direction_mₑ": {"in the ab plane": 1.9, "along c": 3.1}, "electron_density_of_states_mass_mₑ": 2.5, "effective_density_of_conduction_states_at_300_K_per_cm3": 1e+20, "conduction_bottom_at": "Γ", "distance_to_the_next_conduction_band_eV": 0.0, "hole_mass_mₑ": 3.1, "hole_masses_by_direction_mₑ": {"in the ab plane": 2.5, "along c": 6.6}, "hole_density_of_states_mass_mₑ": 2.9, "effective_density_of_valence_states_at_300_K_per_cm3": 1.3e+20, "valence_top_at": "Γ", "distance_to_the_next_valence_band_eV": 0.0}, "ground_state": {"method": "r²SCAN", "program": "dft", "energy_above_hull_meV_per_atom": 20, "magnetic_order": "none"}, "run_times": {"this_property": ["r²SCAN single point with band energies, 6 runs (30 atoms, 32 k-points): from 12 s (bands at 16 k-points) to 2.1 min (bands at 320 k-points) on 16 vCPUs, summing to 4.9 min.", "BoltzTraP2, band interpolation and Boltzmann transport (30 atoms, 17 bands, 156 irreducible k-points): 13 s on 4 vCPUs (AMD EPYC).", "Together these used 79 vCPU-minutes."]}}